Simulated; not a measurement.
{"formula": "GaN", "space_group": "P6_3mc", "property": "point defect", "of": {"defect": "interstitial Li"}, "method": {"name": "DD-RSH-CAM supercell at one k-point, with the atoms relaxed from where r²SCAN left them after a search in PBEsol, and corrected for its size, with r²SCAN's changes of energy in a larger supercell of 140 atoms", "program": "VASP 6.6.1, with our DFT code for the band gap and the permittivities, and pydefect 0.10.1 for the correction", "known_error": "This sort of defect wasn't checked systematically, but donors' levels deeper than 0.1 eV were 0.4 eV from measured ones on average, and anion vacancies' 0.2 eV; those tests had no larger supercell and no relaxation in the hybrid. This method failed a later check on impurities of many sorts, though it would have passed without the cases in Ge. It missed 6 of 24 measured levels, and we allowed at most a fifth. With each missed one put at a band edge, it was off by 19% of the gap on average, and a guess of mid-gap by 28%. That leaves out 82 more, which it hadn't settled or hadn't been run for. Of the 17 in hosts other than Ge it missed 3, and was off by 14%, against that guess's 25%."}, "notes": ["Charges from +1 to −1 were calculated, in a supercell of 72 atoms whose images lie 9.5 Å apart. There, at one mean-value k-point, away from Γ, VASP relaxed eight defect structures with PBEsol, and then, with r²SCAN, the best at each charge that the defect held. A relaxation stops, often at its first step in the second functional, once it is predicted to gain under 4 meV more in the first or 8 meV in the second, and that gain is counted. One that runs out of steps may have up to 50 meV left. The size correction (after Kumagai and Oba) uses a static permittivity of 9.6 to 10.6 by axis.", "Only its likeliest places were calculated, so a lower one may have been missed. Only the nearest neighbours are listed, so longer bonds may be left out.", "A shallow level's depth isn't the hybrid's own, since the model takes its mass and permittivity from the study in r²SCAN.", "The remaining notes are on the crystal's structure and ground state.", "The gap in r²SCAN is typically 20 to 30% too narrow, by our tests."], "caution": "Some of these results are doubtful; see the notes after them.", "structure": {"cell": {"a": 3.183, "c": 5.183}, "sites": [["Ga", "2b", "1/3", "2/3", 0], ["N", "2b", "1/3", "2/3", 0.3768]], "relaxed_in": "r²SCAN", "starting_structure": "a calculated one from the Materials Project"}, "values": {"host_band_gap_eV": 3.63, "stable_charges": [1, 0], "transition_levels": [{"charges": "+1/0", "above_valence_band_eV": 3.6, "below_conduction_band_eV": 0.03, "kind": "shallow donor"}]}, "ground_state": {"method": "r²SCAN", "program": "our DFT code", "energy_above_hull_meV_per_atom": 0, "magnetic_order": "none"}, "notes_on_the_results": {"notes": ["VASP then relaxed the perfect cell and two of the defect's structures in DD-RSH-CAM, on the same lattice. The perfect cell's atoms hardly moved. The valence-band top is the perfect cell's highest level, moved by r²SCAN's step from its k-point to the true top, and the gap of 3.6 eV is DD-RSH-CAM's by our DFT code. DD-RSH-CAM's share of exact exchange falls from 100% at short range to 18% at long range, which is the inverse of the crystal's electronic permittivity, and is half way between at 0.3 Å.", "With r²SCAN, VASP also relaxed the states that are stable or nearly so in a larger supercell, of 140 atoms whose images lie 12.2 Å apart, and corrected them likewise. That changed their energies by −0.03 eV at +1. DD-RSH-CAM wasn't run in that cell, and its energies at those charges are given the same changes.", "As the Fermi level rises through the gap, the defect's charge goes from +1 to 0. (+1/0) is shallow: no deeper state of its electron was found, and a hydrogen-like model with a calculated band mass of 0.19 free-electron masses binds it by roughly 0.027 eV. No negative state was found to be stable in the gap.", "Counting from the valence-band top, the study from r²SCAN's energies, in HSE06's gap of 3.2 eV, has (+1/0) shallow, about 0.027 eV from the conduction-band bottom by a hydrogen-like model.", "At a charge of +1, it has 3 N at 1.95 Å and 3 Ga at 2.31 Å.", "In DD-RSH-CAM some of the charge is in a band at a charge of 0, so that state is left out.", "The defect's own relaxation in DD-RSH-CAM gained 0.01 eV at +1.", "These further numbers aren't settled. A state at a charge of 0 isn't counted, since some of the charge is in a band. If it is counted, then by DD-RSH-CAM's own states, at +1 and 0, (+1/0) lies 0.69 eV inside the conduction band. The energy of so spread an electron depends on the cell. At its one k-point, the perfect crystal's lowest empty level lies 1.26 eV above the conduction-band bottom, and the electron gains up to 0.35 eV by exchange with itself.", "The functionals r²SCAN, HSE06 and DD-RSH-CAM agree that this defect can turn positive (a donor level), and that it is stable at a charge of +1 and 0. A level counts here however deep it is, and needn't dope the crystal. The one level that can be compared is (+1/0): r²SCAN, HSE06 and DD-RSH-CAM make it shallow by the same hydrogen-like model, and differ by under 1% of the gap. These results aren't independent: each hybrid starts from r²SCAN's structures and spins and tries no other charge, and r²SCAN takes HSE06's band edges.", "Across a series of dopants between the atoms in this crystal, r²SCAN, HSE06 and DD-RSH-CAM mostly agree on the trend of the levels that all three give as values. Among 7 dopants, 11 pairs of those levels have the same charges and lie at least 5% of the gap apart in some functional, and all three put 10 of these pairs in the same order. That leaves out any level that one of them doesn't settle, on which they may agree less. On whether a dopant can turn positive, negative, both or neither anywhere in the gap, they agree for 10 of the 10 whose stable charges all three give."]}, "run_times": {"this_property": ["Our DFT code, r²SCAN DFPT permittivity and Born charges with their ground state (4 atoms, 486 k-points, further k-points of its own for the field's response): 12 s on 4 vCPUs (Intel Xeon).", "Our DFT code, RPA@r²SCAN dielectric matrix at one q-point with its ground state (4 atoms, 18 k-points, 408 empty bands, 150 eV screening cutoff): 4 s on 4 vCPUs (AMD EPYC).", "Our DFT code, DD-RSH-CAM single point (4 atoms, 245 k-points): 9 s on 16 vCPUs (AMD EPYC).", "Our DFT code, r²SCAN single point (4 atoms, 245 k-points): 5 s on 4 vCPUs (AMD EPYC).", "Our DFT code, HSE06 single point (4 atoms, 245 k-points): 9 s on 16 vCPUs (AMD EPYC).", "Our DFT code, r²SCAN single point with band energies (4 atoms, 486 k-points, bands at 4 k-points): 3 s on 4 vCPUs (AMD EPYC).", "Our DFT code, r²SCAN DFPT Γ-point phonons, permittivity and Born charges with their ground state (4 atoms, 486 k-points, further k-points of its own for the field's response): 17 s on 4 vCPUs (AMD EPYC).", "pydefect, finite-size charge corrections, 10 runs: 3 to 5 s each on 4 vCPUs (AMD EPYC), summing to 44 s.", "Its runs, timed or not, include those on the perfect crystal, and the semilocal search for the defect's structures."]}}